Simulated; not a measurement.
{"formula": "RbMnF3", "space_group": "Pm-3m", "property": "lattice thermal conductivity", "of": {"temperature_K": 300}, "method": {"name": "the phonons' Boltzmann equation with three-phonon, four-phonon and isotope scattering but none by spins, and wave-like tunnelling between branches, on forces from r²SCAN+U", "program": "The DFT code, phono3py 4.13 and FourPhonon 1.3, with our own scripts for the force constants", "known_error": "In our test of r²SCAN near 300 K on 7 crystals with such strongly damped phonons, it was typically a factor of 1.4 from the measured value, and mostly too low. None of those was a metal or a magnet, or held hydrogen."}, "notes": ["The crystal is taken as perfectly ordered, and any mixing of its elements on one kind of site, as in a solid solution, would usually lower the conductivity, and greatly if their masses differ widely.", "The conductivity is a mean over directions, for the perfect lattice as it is at 0 K, whether or not that survives to this temperature.", "The force constants were fitted to the forces in 46 randomly displaced supercells, with Born charges found by perturbation theory with PBEsol+U, on the crystal as relaxed in that, with a U of 3.9 eV on Mn.", "The forces are those of the antiferromagnetic state that was calculated, at 0 K. Heat that the spins carry is left out, and so is their scattering of phonons. That scattering would lower the lattice's part, above all where the spins are disordered. In our test at 300 K, MnF₂, MnO and MnTe, and NiO and Fe₂O₃ with a U, came out at 0.7 to 1.4 times their measured conductivities, but Cr₂O₃ at 3.4 times.", "The strongest bonds set the cubic forces' share, which says little of a loosely held atom.", "The carriers' medians are weighted by the heat that each mode carries, and that of the free path needn't be the product of the other two. These medians follow whichever modes still carry the heat, so more scattering can raise them.", "Branches are counted from the lowest at each wavevector.", "The phonons' mesh has 2,197 wavevectors, and a listed mode's share of the heat is that of all its equivalent wavevectors together. The modes nearest Γ also stand for the longer waves that the mesh misses, so their shares, and those of the lowest frequencies, depend on the mesh. The four-phonon rates are sampled at random, so the lifetime and share of a mode that is scattered mostly that way can be far off.", "Tunnelling between branches is in the conductivity, and is left out of the shares of the heat and of the medians.", "The heat capacity and the diffusivity too are the vibrations' alone.", "Wavevectors q are in the reciprocal axes of the conventional cell.", "The remaining notes are on the crystal's structure and ground state.", "In our tests on five chlorides and bromides, the gap in r²SCAN with a U was up to 1.5 eV too narrow. We have tested no fluoride, whose gap may be several eV too narrow.", "r²SCAN+U can choose the wrong magnetic order, or give one to a crystal that really has none."], "caution": "Some of these results are doubtful; see the notes after them.", "structure": {"cell": {"a": 4.244}, "sites": [["Rb", "1a", 0, 0, 0], ["Mn", "1b", 0.5, 0.5, 0.5], ["F", "3c", 0, 0.5, 0.5]], "relaxed_in": "r²SCAN+U (U = 1.7 eV on Mn)", "starting_structure": "a calculated one from the Materials Project"}, "values": {"conductivity_W_per_m_K": 2.7, "isotopically_pure_conductivity_W_per_m_K": 2.7, "conductivity_in_100_nm_grains_W_per_m_K": 2.4, "frequency_below_which_heat_is_carried_in_100_nm_grains_cm-1": {"50%": 123, "90%": 275}, "percent_of_heat_by_the_lowest_three_branches_in_100_nm_grains": 41, "lattice_thermal_diffusivity_mm2_per_s": 1.1, "isochoric_heat_capacity_MJ_per_m3_K": 2.47, "heat_carriers": {"median_free_path_nm": 2.8, "median_speed_km_per_s": 2.4, "median_lifetime_ps": 1.2, "percent_of_heat_capacity_that_carries_half_the_heat": 6.1}, "frequency_below_which_heat_is_carried_cm-1": {"50%": 109, "90%": 263}, "percent_of_heat_by_frequency_cm-1": {"0 to 50": 28, "50 to 100": 19, "100 to 150": 16, "150 to 200": 12, "200 to 250": 14, "250 to 300": 4, "300 to 350": 4, "over 350": 3}, "percent_of_heat_by_branch": {"1": 15, "2": 15, "3": 17, "4": 3, "5": 6, "6": 6, "7 to 15": 38}, "modes_that_carry_the_most_heat": [{"branch": 3, "at": "q = (1/13, 0, 0)", "equivalent_wavevectors": 6, "frequency_cm-1": 31, "speed_km_per_s": 4.9, "lifetime_ps": 18, "percent_of_heat": 5.0}, {"branch": 3, "at": "q = (1/13, 1/13, 0)", "equivalent_wavevectors": 12, "frequency_cm-1": 42, "speed_km_per_s": 4.6, "lifetime_ps": 9.1, "percent_of_heat": 3.7}, {"branch": 2, "at": "q = (1/13, 1/13, 0)", "equivalent_wavevectors": 12, "frequency_cm-1": 25, "speed_km_per_s": 2.8, "lifetime_ps": 17, "percent_of_heat": 2.6}, {"branch": 1, "at": "q = (1/13, 1/13, 0)", "equivalent_wavevectors": 12, "frequency_cm-1": 22, "speed_km_per_s": 2.6, "lifetime_ps": 18, "percent_of_heat": 2.3}, {"branch": 2, "at": "q = (1/13, 0, 0)", "equivalent_wavevectors": 6, "frequency_cm-1": 16, "speed_km_per_s": 2.6, "lifetime_ps": 27, "percent_of_heat": 2.0}, {"branch": 1, "at": "q = (1/13, 0, 0)", "equivalent_wavevectors": 6, "frequency_cm-1": 16, "speed_km_per_s": 2.6, "lifetime_ps": 27, "percent_of_heat": 2.0}, {"branch": 3, "at": "q = (2/13, 1/13, 0)", "equivalent_wavevectors": 24, "frequency_cm-1": 63, "speed_km_per_s": 3.7, "lifetime_ps": 4.7, "percent_of_heat": 1.9}, {"branch": 3, "at": "q = (1/13, 1/13, 1/13)", "equivalent_wavevectors": 8, "frequency_cm-1": 51, "speed_km_per_s": 4.4, "lifetime_ps": 8.0, "percent_of_heat": 1.8}], "heat_capacity_weighted_anharmonic_linewidth_percent_of_frequency": 5.0, "cubic_forces_at_classical_thermal_displacements_percent_of_harmonic": 26, "four_phonon_percent_of_heat_carrying_phonons_scattering": 21, "tunnelling_percent_of_conductivity": 11}, "ground_state": {"method": "r²SCAN+U", "program": "dft", "energy_above_hull_meV_per_atom": 0, "magnetic_order": "antiferromagnetic"}, "notes_on_the_results": {"notes": ["The conductivity would be 29% higher without four-phonon scattering, and unchanged in the relaxation-time approximation.", "Our own correction for the longest sound waves, which phono3py's mesh samples poorly, gives 7% of the conductivity.", "The grains' walls are taken to scatter every phonon. The conductivity in grains includes 0.30 W/(m K) of tunnelling, which was calculated again with the walls' scattering added to the modes' widths.", "Tunnelling isn't calculated again for the mean values without four-phonon scattering and with one isotope of each element, but is held at 0.30 W/(m K).", "By the fitted force constants, the lowest optical mode at Γ is 106 cm⁻¹, with 57% of its kinetic energy on Rb, 23% on F and 20% on Mn; and the lowest mode of the waves that double the cell, at X, is 77 cm⁻¹, moving the atoms mostly across the wavevector, with 99% of its kinetic energy on Rb. A mode can be low because its atoms are heavy, so these shares needn't show which atom is held most loosely.", "At 300 K its phonons are strongly damped. Heat then also shifts their frequencies, which is left out, and can change the value by a third or more.", "A separate calculation of its harmonic spectrum, by frozen waves, found no imaginary mode at its own wavevectors."]}, "run_times": {"this_property": ["Drawing of randomly displaced supercells: 1 s on 4 vCPUs (AMD EPYC).", "r²SCAN+U single point, 34 runs (spin-polarised): from 10 s (50 atoms, 4 k-points) to 24 s (50 atoms, 2×2×2 k-mesh) on 16 vCPUs (AMD EPYC), summing to 8.2 min.", "r²SCAN+U single point, 16 runs (spin-polarised): from 21 s to 26 s (both of those: 40 atoms, 4 k-points) on 4 vCPUs (AMD EPYC), summing to 6.6 min.", "PBEsol+U single point, 2 runs (10 atoms, spin-polarised): 6 s (4×4×4 k-mesh) and 8 s (7×7×7 k-mesh) on 4 vCPUs (AMD EPYC).", "PBEsol+U relaxation (10 atoms, 4×4×4 k-mesh, spin-polarised, 5 steps): 10 s on 4 vCPUs (AMD EPYC).", "PBEsol+U single point with band energies, 2 runs (10 atoms, 7×7×7 k-mesh, spin-polarised): 9 s (bands at 12 k-points) and 11 s (bands at 33 k-points) on 4 vCPUs (AMD EPYC).", "PBEsol+U DFPT permittivity and Born charges with their ground state (10 atoms, 4×4×4 k-mesh, spin-polarised): 33 s on 4 vCPUs (AMD EPYC).", "phono3py and FourPhonon, phonon Boltzmann transport with three-phonon scattering and randomly sampled four-phonon processes, after a fit of force constants to given forces (5 atoms, 2,197 three-phonon q-points): 67 s on 16 vCPUs (Intel Xeon).", "Together these used 3.0 vCPU-hours."]}}